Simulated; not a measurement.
{"formula": "Zn2V2O7", "space_group": "C2/c", "property": "infrared spectrum", "method": {"name": "r²SCAN, from the harmonic vibrations at Γ and the Born charges", "program": "dft", "known_error": "In our tests of r²SCAN on 200 measured infrared and Raman lines of 41 crystals, half of the frequencies were within 1.6% and nine in ten within 7%, soft ones worst, but no intensity was compared with a measurement."}, "notes": ["By symmetry, the optical modes are 16Ag + 17Bg, seen in Raman spectra alone; and 15Au + 15Bu, seen in infrared spectra alone.", "The lines are at their harmonic, transverse frequencies. Stability away from Γ wasn't calculated. Only some are described one by one, mostly the strongest. Intensities are areas, averaged over directions and for a mole of the formula as it's written. A relative one has the largest as 100, and is null where symmetry forbids the line. Brackets give the direction of the field that is absorbed. Only the main shares of the kinetic energy are given. A line with no motion named may still stretch bonds.", "The remaining notes are on the crystal's structure and ground state.", "In our tests on thirteen oxides of pentavalent V, the gap in r²SCAN was from 13% narrower than the measured one to 30% wider, and more often wider."], "values": {"infrared_active_lines": 30, "strongest_line_cm-1": 685, "its_intensity_km_per_mol": 3597, "total_intensity_km_per_mol": 11059, "highest_polar_longitudinal_frequency_cm-1": 997, "lines": [{"frequency_cm-1": 74, "symmetry": "Au (∥ b)", "relative_intensity": 0, "raman_active": false, "kinetic_energy": "O 72%", "motion": "bends V₂O₇ groups"}, {"frequency_cm-1": 190, "symmetry": "Bu (⊥ b)", "relative_intensity": 7, "raman_active": false, "kinetic_energy": "O 50%, Zn 46%"}, {"frequency_cm-1": 685, "symmetry": "Bu (⊥ b)", "relative_intensity": 100, "raman_active": false, "kinetic_energy": "O 75%, V 25%", "motion": "stretches V–O"}, {"frequency_cm-1": 738, "symmetry": "Au (∥ b)", "relative_intensity": 17, "raman_active": false, "kinetic_energy": "O 61%, V 39%", "motion": "stretches V–O antisymmetrically"}, {"frequency_cm-1": 777, "symmetry": "Bu (⊥ b)", "relative_intensity": 72, "raman_active": false, "kinetic_energy": "O 62%, V 38%", "motion": "stretches V–O antisymmetrically"}, {"frequency_cm-1": 822, "symmetry": "Au (∥ b)", "relative_intensity": 33, "raman_active": false, "kinetic_energy": "O 74%, V 26%", "motion": "stretches V–O"}, {"frequency_cm-1": 853, "symmetry": "Bu (⊥ b)", "relative_intensity": 10, "raman_active": false, "kinetic_energy": "O 80%, V 20%", "motion": "stretches V–O antisymmetrically"}, {"frequency_cm-1": 932, "symmetry": "Au (∥ b)", "relative_intensity": 21, "raman_active": false, "kinetic_energy": "O 84%, V 16%", "motion": "stretches V–O"}, {"frequency_cm-1": 946, "symmetry": "Bu (⊥ b)", "relative_intensity": 11, "raman_active": false, "kinetic_energy": "O 87%", "motion": "stretches V–O"}, {"frequency_cm-1": 979, "symmetry": "Bg", "relative_intensity": null, "raman_active": true, "kinetic_energy": "O 75%, V 25%", "motion": "stretches V–O antisymmetrically"}], "all_absorbing_lines_cm-1": [74, 102, 103, 121, 152, 162, 180, 190, 204, 250, 258, 259, 298, 311, 320, 347, 361, 372, 380, 410, 451, 472, 533, 685, 738, 777, 822, 853, 932, 946], "their_relative_intensities": [0, 0, 0, 0, 2, 3, 1, 7, 1, 5, 6, 0, 7, 1, 1, 0, 5, 0, 1, 1, 0, 3, 0, 100, 17, 72, 33, 10, 21, 11]}, "structure": {"cell": {"a": 7.466, "b": 8.264, "c": 10.099, "beta": 111.62}, "sites": [["Zn", "8f", 0.1774, 0.0744, 0.4792], ["V", "8f", 0.2439, 0.2546, 0.7937], ["O", "4e", 0, 0.6887, 0.25], ["O", "8f", 0.1108, 0.0962, 0.1048], ["O", "8f", 0.2151, 0.2704, 0.3617], ["O", "8f", 0.2162, 0.4167, 0.1143]], "relaxed_in": "r²SCAN", "starting_structure": "a calculated one from the Materials Project"}, "ground_state": {"method": "r²SCAN", "program": "dft", "energy_above_hull_meV_per_atom": 0, "magnetic_order": "none"}, "notes_on_the_results": {"notes": ["The Born charges, as means over directions and each element's atoms, are 2.63 for Zn, 4.28 for V and −1.98 for O."]}, "run_times": {"this_property": ["r²SCAN DFPT Γ-point phonons, permittivity and Born charges with their ground state (22 atoms, 48 k-points): 2.6 h on 4 vCPUs (Intel Xeon Platinum 8259CL)."]}}